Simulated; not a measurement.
{"formula": "CdAlCl4", "space_group": "P-1", "property": "Seebeck coefficient against doping and temperature", "of": {"carriers": "electrons"}, "method": {"name": "Boltzmann equation at a constant relaxation time, on HSE06's bands with spin–orbit coupling, as our own script fitted them to its levels and r²SCAN's", "program": "The DFT code and BoltzTraP2 26.3.1", "known_error": "In our only tests with gaps over 1 eV in r²SCAN, on three oxides and TiCoSb, whose gaps reach 2.2 eV, it fell short of all 14 measured coefficients, typically by a third. Our checks add no k-points between the lines that a note describes, so a value can occasionally be off by several times what they show, above all where many bands cross near an edge, as in a supercell."}, "notes": ["Each mass is that of one parabolic band with as many electrons and the same conductivity or Seebeck coefficient.", "The values without an axis are for grains of all orientations side by side. In so low a symmetry the axes are the conductivity's principal ones, which are found anew at each doping and temperature.", "While one sign of carrier conducts, the coefficient depends on how the relaxation time changes with energy, and not on its length. The second set of values has scattering in proportion to the density of states, which in doped crystals missed measurements by more, nearly always falling short, and sometimes had the wrong sign.", "The highest power factor is sought among the dopings of 10¹⁷ to 10²¹ per cm³ that give the coefficient the carriers' own sign, and leave the Fermi level within 0.5 eV of the gap.", "Doping only moves the Fermi level in the static crystal's bands, which is crude at 10²¹ per cm³. Phonon drag and polarons are left out, and whether the crystal can be so doped or so heated isn't calculated.", "The remaining notes are on the crystal's structure and ground state.", "The gap of a halide in r²SCAN+rVV10 is typically 25 to 35% too narrow, by our tests."], "structure": {"cell": {"a": 6.383, "b": 6.413, "c": 9.267, "alpha": 76.61, "beta": 83.77, "gamma": 60.19}, "sites": [["Cd", "2i", 0.0101, 0.0444, 0.356], ["Al", "2i", 0.3345, 0.4158, 0.2578], ["Cl", "2i", 0.028, 0.7682, 0.1715], ["Cl", "2i", 0.3171, 0.1411, 0.1688], ["Cl", "2i", 0.3334, 0.3343, 0.4923], ["Cl", "2i", 0.3417, 0.5701, 0.8249]], "relaxed_in": "r²SCAN+rVV10", "starting_structure": "a calculated one from the Materials Project"}, "values": {"net_doping_per_cm3": [1e+18, 1e+19, 1e+20, 1e+21], "seebeck_coefficient_microvolt_per_K": {"300 K": [-456, -262, -99, -21], "600 K": [-549, -352, -169, -39], "900 K": [-605, -407, -216, -56]}, "seebeck_coefficient_with_scattering_by_density_of_states_microvolt_per_K": {"300 K": [-405, -213, -58, 28], "600 K": [-490, -293, -110, 30], "900 K": [-542, -344, -152, 15]}, "seebeck_coefficient_by_axis_microvolt_per_K": {"best conducting": {"300 K": [-458, -264, -102, -28], "600 K": [-554, -358, -175, -52], "900 K": [-613, -416, -225, -69]}, "second": {"300 K": [-454, -260, -97, -15], "600 K": [-544, -348, -164, -28], "900 K": [-599, -401, -210, -43]}, "third": {"300 K": [-455, -261, -97, -11], "600 K": [-545, -348, -163, -22], "900 K": [-595, -398, -206, -38]}}, "conductivity_over_relaxation_time_1e18_per_ohm_m_s": {"300 K": [0.036, 0.36, 3.3, 17], "600 K": [0.031, 0.31, 2.9, 15], "900 K": [0.025, 0.25, 2.3, 13]}, "conductivity_over_relaxation_time_by_axis_1e18_per_ohm_m_s": {"best conducting": {"300 K": [0.048, 0.48, 4.5, 27], "600 K": [0.043, 0.43, 4.0, 24], "900 K": [0.036, 0.35, 3.3, 20]}, "second": {"300 K": [0.03, 0.3, 2.7, 13], "600 K": [0.026, 0.25, 2.3, 11], "900 K": [0.02, 0.2, 1.8, 9.2]}, "third": {"300 K": [0.03, 0.29, 2.6, 12], "600 K": [0.025, 0.25, 2.3, 10], "900 K": [0.02, 0.19, 1.8, 8.5]}}, "fermi_level_above_the_conduction_band_bottom_eV": {"300 K": [-0.07, -0.01, 0.09, 0.34], "600 K": [-0.2, -0.08, 0.06, 0.31], "900 K": [-0.37, -0.19, 0.01, 0.28]}, "conductivity_mass_in_electron_masses": {"300 K": [0.78, 0.79, 0.86, 1.6], "600 K": [0.9, 0.91, 0.98, 1.9], "900 K": [1.1, 1.1, 1.2, 2.2]}, "seebeck_mass_in_electron_masses": {"300 K": [0.75, 0.75, 0.77, 0.7], "600 K": [0.77, 0.77, 0.78, 0.66], "900 K": [0.79, 0.79, 0.79, 0.63]}, "highest_power_factor_over_relaxation_time_1e10_W_per_m_K2_s": {"300 K": 3.4, "600 K": 8.3, "900 K": 11}, "doping_at_that_power_factor_per_cm3": {"300 K": 5e+19, "600 K": 1e+20, "900 K": 2e+20}, "seebeck_coefficient_at_that_power_factor_microvolt_per_K": {"300 K": -138, "600 K": -153, "900 K": -172}, "gap_of_these_bands_eV": 3.85}, "ground_state": {"method": "r²SCAN+rVV10", "program": "dft", "energy_above_hull_meV_per_atom": 12, "magnetic_order": "none"}, "notes_on_the_results": {"notes": ["The bands are r²SCAN's, corrected by a fit to HSE06's own levels at 40 k-points. Near the edges the fit misses a point that is left out of it by about 1 meV, on average.", "The bands have a gap of 3.85 eV, against a gap of 3.36 eV in r²SCAN with spin–orbit coupling.", "Within 0.3 eV of their bottom, the conduction bands have minima at the zone-boundary point k = (0, 0, 0.5) (one valley). Here k is in the reciprocal axes of the conventional cell. Valleys with a barrier of under 15 meV between them count as one. Where two bands cross, the interpolation can make the crossing look like a valley.", "The sums count the calculated bands' states within 1.2 eV of the band edges, with BoltzTraP2's limit on the Fermi function's argument (fd._FD_XMAX) set to 60. For the second set, our script finds the mean squared velocity at each energy in bins of 0.005 meV, on up to eight randomly shifted k-meshes.", "BoltzTraP2 interpolated the bands from 916 k-points that symmetry leaves distinct, and misses further points near the edges by about 1 meV. The crystal's lattice planes lie up to 9.0 Å apart, so each k-point near a band edge was put on a line of 16 across the zone, at right angles to those planes. As a check, the sums were repeated with lines of half as many, and with a Fourier series that is smoother from one line to the next, each time with other random shifts. That changes the given tables of Seebeck coefficients and conductivities by 1% or less, with a coefficient's size taken as at least 86 μV/K and at most 500."]}, "run_times": {"this_property": ["r²SCAN single point (12 atoms, 32 k-points): 10 s on 4 vCPUs (AMD EPYC).", "r²SCAN single point (12 atoms, 144 k-points): 8 s on 16 vCPUs (AMD EPYC).", "r²SCAN single point with band energies, 2 runs (12 atoms, 32 k-points): 7 s (bands at 44 k-points) and 15 s (bands at 145 k-points) on 16 vCPUs (AMD EPYC).", "r²SCAN+SOC single point with band energies, 5 runs (12 atoms, 32 k-points): from 12 s (bands at 10 k-points) to 53 s (bands at 78 k-points) on 16 vCPUs, summing to 2.5 min.", "Gaussian-process model of a hybrid's correction to the bands, 3 runs: 1 s each on 4 vCPUs (AMD EPYC), summing to 3 s.", "HSE06+SOC single point with band energies, 2 runs (12 atoms, 18 k-points, light settings): 67 s (bands at 12 k-points) and 3.8 min (bands at 18 k-points) on 16 vCPUs.", "r²SCAN+SOC single point with band energies, 5 runs (12 atoms, 32 k-points): from 45 s (bands at 139 k-points) to 2.3 min (bands at 140 k-points) on 16 vCPUs (Intel Xeon), summing to 7.0 min.", "BoltzTraP2, band interpolation and Boltzmann transport, 3 runs (12 atoms, 2 bands): from 5 s (460 irreducible k-points) to 11 s (916 irreducible k-points) on 4 vCPUs (AMD EPYC), summing to 26 s.", "BoltzTraP2, band interpolation and search for valleys (12 atoms, 2 bands, 225 irreducible k-points): 2 s on 4 vCPUs (AMD EPYC).", "Together these used 4.0 vCPU-hours."]}}